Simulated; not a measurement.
{"formula": "C14H18Cu2N2O14", "space_group": "P-1", "property": "Bader charges", "method": {"name": "r²SCAN+rVV10, with Bader's analysis of the density", "program": "our DFT code", "known_error": "In our tests on over 100 crystals, our DFT code's and VASP's mean charges of an element differed by 0.01 e in the median, and by about 0.3 e at most, in perchlorates, where our DFT code's match a calculation with all the electrons."}, "notes": ["Sites are numbered by element in the order of the structure's list, and are given only where an element's atoms differ by 0.05 e or more.", "A Bader charge is not an oxidation state: in a salt it's usually smaller, and in an alloy it also counts how the atoms share the space.", "Our own script averages the atoms' charges, and gives any maximum of the density on a bond between two like atoms of a non-metal or metalloid to those atoms.", "The remaining notes are on the crystal's structure and ground state.", "r²SCAN binds monovalent Cu in oxides too weakly against divalent Cu and the metal, by about 0.1 eV for each Cu atom in our test against measurement. So it makes Cu₂O unstable against CuO and Cu, though the real one is stable.", "Without a U, the gap in r²SCAN+rVV10 of a compound with moments on an open d shell can be several times too narrow.", "r²SCAN+rVV10 can choose the wrong magnetic order, or give one to a crystal that really has none."], "structure": {"cell": {"a": 7.175, "b": 8.08, "c": 9.041, "alpha": 72.38, "beta": 78.34, "gamma": 66.54}, "sites": [["N", "2i", 0.0986, 0.0697, 0.0668], ["H", "2i", -0.005, 0.3162, 0.8967], ["H", "2i", 0.1833, 0.8143, 0.2277], ["H", "2i", 0.164, 0.4936, 0.4839], ["H", "2i", 0.173, -0.0031, 0.6091], ["H", "2i", 0.2398, 0.156, 0.4986], ["H", "2i", 0.2846, 0.3826, 0.9181], ["H", "2i", 0.4729, 0.2929, 0.0271], ["H", "2i", 0.4353, 0.0739, 0.6952], ["H", "2i", 0.4765, 0.146, 0.8247], ["Cu", "2i", 0.2159, 0.1738, 0.1781], ["C", "2i", 0.0032, 0.8248, 0.0577], ["C", "2i", 0.1021, 0.8958, 0.1253], ["C", "2i", 0.1468, 0.6521, 0.7054], ["C", "2i", 0.3113, 0.4967, 0.4916], ["C", "2i", 0.3329, 0.5757, 0.6008], ["C", "2i", 0.4497, 0.3382, 0.2726], ["C", "2i", 0.4766, 0.4206, 0.3906], ["O", "2i", 0.0311, 0.8202, 0.6582], ["O", "2i", 0.1024, 0.5458, 0.828], ["O", "2i", 0.2363, 0.0842, 0.6064], ["O", "2i", 0.2905, 0.2945, 0.3001], ["O", "2i", 0.381, 0.2631, 0.9779], ["O", "2i", 0.4227, 0.6798, 0.843], ["O", "2i", 0.4568, 0.9164, 0.2595]], "relaxed_in": "r²SCAN+rVV10", "starting_structure": "a measured one from the Crystallography Open Database"}, "values": {"mean_charges_e": {"N": -1.3, "H": 0.47, "Cu": 1.24, "C": 0.65, "O": -1.25}, "charges_of_unlike_sites_e": {"H1": 0.17, "H2": 0.14, "H3": 0.08, "H4": 0.62, "H5": 0.62, "H6": 0.65, "H7": 0.65, "H8": 0.65, "H9": 0.63, "C1": 0.57, "C2": 0.57, "C3": 1.75, "C4": 0.0, "C5": -0.02, "C6": 1.72, "C7": 0.0, "O1": -1.21, "O2": -1.26, "O3": -1.24, "O4": -1.23, "O5": -1.27, "O6": -1.25, "O7": -1.26}, "mean_basin_volumes_Å3": {"N": 12.4, "H": 3.2, "Cu": 9.6, "C": 8.5, "O": 16.7}}, "ground_state": {"method": "r²SCAN+rVV10", "program": "our DFT code", "energy_above_hull_meV_per_atom": 152, "magnetic_order": "antiferromagnetic"}, "run_times": {"this_property": ["Our DFT code, r²SCAN+rVV10 single point with Bader charges (50 atoms, 100 k-points, spin-polarised): 2.9 min on 16 vCPUs (AMD EPYC)."]}}